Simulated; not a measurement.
{"formula": "Ba3PdO", "space_group": "C2/c", "property": "electric field gradients and quadrupole couplings", "method": {"name": "r²SCAN+rVV10", "program": "dft", "known_error": "In our tests on 74 crystals, 83 quadrupole couplings of various elements lay typically 10% from the measured ones, and within 25% four times in five, though small ones can be far off."}, "notes": ["The gradients are for atoms at rest. Vzz is the tensor's principal value of largest size. A coupling is the size of eQVzz/h, for the isotope's tabulated quadrupole moment Q (Stone, IAEA, INDC(NDS)-0833, 2021). A site's number counts its element's sites in the structure's order."], "caution": "Some of these results are doubtful; see the notes after them.", "structure": {"cell": {"a": 14.685, "b": 12.622, "c": 8.091, "beta": 108.17}, "sites": [["Ba", "8f", 0.122, 0.1114, 0.1407], ["Ba", "8f", 0.1259, 0.2387, 0.6157], ["Ba", "8f", 0.14, 0.4664, 0.0033], ["Pd", "4e", 0, 0.3363, 0.25], ["Pd", "4e", 0, 0.9294, 0.25], ["O", "8f", 0.1993, 0.4014, 0.7567]], "relaxed_in": "r²SCAN+rVV10", "starting_structure": "a calculated one from the Alexandria database"}, "values": {"sites": {"Ba1": {"Vzz_1e21_V_per_m2": -14.1, "asymmetry": 0.13, "isotope": "137Ba", "quadrupole_coupling_size_MHz": 80.2, "highest_NQR_line_MHz": 40.2}, "Ba2": {"Vzz_1e21_V_per_m2": -14.8, "asymmetry": 0.53, "isotope": "137Ba", "quadrupole_coupling_size_MHz": 84.2, "highest_NQR_line_MHz": 44.1}, "Ba3": {"Vzz_1e21_V_per_m2": -25.2, "asymmetry": 0.46, "isotope": "137Ba", "quadrupole_coupling_size_MHz": 144, "highest_NQR_line_MHz": 74.4}, "Pd1": {"Vzz_1e21_V_per_m2": null}, "Pd2": {"Vzz_1e21_V_per_m2": null}, "O": {"Vzz_1e21_V_per_m2": 0.64, "asymmetry": 0.55, "Vzz_axis": "at 78° to its shortest bond (to Ba)", "isotope": "17O", "quadrupole_coupling_size_MHz": 0.396, "highest_NQR_line_MHz": 0.113}}}, "ground_state": {"method": "r²SCAN+rVV10", "program": "dft", "energy_above_hull_meV_per_atom": 92, "magnetic_order": "none"}, "notes_on_the_results": {"notes": ["In 10²¹ V/m², Vzz comes out as −8.89 (asymmetry 0.04) at Pd1 and +6.19 (asymmetry 0.47) at Pd2. That isn't given as a value, since it's what is left of large parts that cancel, on which our codes have disagreed.", "By Löwdin's projections, O's p orbital along the axis of Vzz holds 1.65 electrons, and the two across it 1.65 each on average. These counts move charge from anions to cations, so they compare only between sites with like neighbours, and to about 0.03 electron. In our tests an imbalance of under 0.2 electron followed the gradient poorly.", "At Ba1, Ba2 and Ba3, a coarser mesh of k-points may change the gradient by up to a quarter, or by 0.04 × 10²¹ V/m² where it is small."]}, "run_times": {"this_property": ["r²SCAN+rVV10 single point with electric field gradients, 2 runs (20 atoms): 48 s (144 k-points) and 76 s (288 k-points) on 16 vCPUs (Intel Xeon).", "r²SCAN+rVV10 single point (20 atoms, 144 k-points): 59 s on 16 vCPUs (Intel Xeon).", "Together these used 49 vCPU-minutes."]}}